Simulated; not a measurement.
{"formula": "CoCu", "space_group": "P-3m1", "property": "band gap", "method": {"name": "HSE06, without phonons or spin–orbit coupling", "program": "dft", "known_error": "In our tests HSE06 closed several narrow gaps, of up to 0.3 eV, and an optical one of 0.75 eV. A zero can also be false where the real crystal has a lower symmetry."}, "notes": ["The remaining notes are on the crystal's structure and ground state.", "r²SCAN puts the magnetic metals Cr, Fe and Co too low in energy beside many of their compounds, so one that has been made can seem unstable, most of all where that element is among its competing phases.", "r²SCAN can give a metal moments that are too large, or that the real one lacks, and can choose the wrong order."], "caution": "The crystal's structure or ground state is in some doubt; see the notes after the results.", "structure": {"cell": {"a": 2.493, "c": 12.374}, "sites": [["Co", "1a", 0, 0, 0], ["Co", "2d", "1/3", "2/3", 0.1616], ["Cu", "1b", 0, 0, 0.5], ["Cu", "2d", "1/3", "2/3", 0.6688]], "relaxed_in": "r²SCAN", "starting_structure": "a calculated one from the Open Quantum Materials Database"}, "values": {"band_gap_eV": 0.0}, "ground_state": {"method": "r²SCAN", "program": "dft", "energy_above_hull_meV_per_atom": 52, "band_gap_eV": 0.0, "magnetic_order": "antiferromagnetic", "kind_of_order_is_decided_in_this_method": false}, "notes_on_the_results": {"notes": ["The remaining notes are on the crystal's structure and ground state.", "Another structure of this formula, one from OQMD in space group P3m1, lies 10 meV per atom below the crystal.", "The magnetic order is undecided, since the lowest states are too close to rank with confidence."]}, "run_times": {"this_property": ["HSE06 single point with band energies (12 atoms, 144 k-points, bands at 7 k-points, spin-polarised): 56 s on 16 vCPUs (AMD EPYC).", "HSE06 single point, unfinished (12 atoms, 144 k-points, spin-polarised): 5.0 h on 16 vCPUs (Intel Xeon).", "Together these used 80 vCPU-hours."]}}